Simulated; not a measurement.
{"formula": "LaCuSb2", "space_group": "P4/nmm", "property": "phonon-limited electrical resistivity", "method": {"name": "Harmonic phonons and their coupling to the electrons by linear response in PBEsol, with spin–orbit coupling, and then the Boltzmann equation, whose result our own script scales to the converged plasma energy", "program": "dft", "known_error": "In our tests on 16 heavy metals it gave 0.6 to 1.3 times the measured resistivities, and typically 0.85 times."}, "notes": ["The mesh of phonons stands for a supercell 12 Å wide. The electrons' smearing of 0.4 eV, with which the phonons were calculated, can hide a weak charge-density wave. For the sums over the Fermi surface, the phonons and their coupling were interpolated onto a much denser mesh.", "The resistivity that is given without an axis is the inverse of the conductivity's mean over directions, the mean free path is a mean too, and the plasma energy a root mean square.", "In our tests on 19 superconductors, which were without spin–orbit coupling, λ in PBEsol missed the value inferred from experiment by a factor of 1.4 on average.", "It's in PBEsol since we don't run r²SCAN's linear response with spin–orbit coupling."], "caution": "Some of these results are doubtful; see the notes after them.", "structure": {"origin_choice": 2, "cell": {"a": 4.361, "c": 10.405}, "sites": [["La", "2c", 0.25, 0.25, 0.2496], ["Cu", "2a", 0.75, 0.25, 0], ["Sb", "2b", 0.75, 0.25, 0.5], ["Sb", "2c", 0.25, 0.25, 0.8554]], "relaxed_in": "r²SCAN+rVV10", "starting_structure": "a calculated one from the Materials Project"}, "values": {"resistivity_300K_microohm_cm": 28, "resistivity_by_axis_300K_microohm_cm": {"a": 19, "c": 160}, "resistivity_rise_300K_percent_per_K": 0.35, "resistivity_77K_microohm_cm": 5.5, "resistivity_of_8nm_wire_along_best_of_three_axes_300K_microohm_cm": 42, "current_weighted_mean_free_path_300K_nm": 7.7, "drude_lifetime_300K_fs": 8.8, "electronic_thermal_conductivity_by_wiedemann_franz_300K_W_per_m_K": 27, "plasma_energy_eV": 4.5, "plasma_energy_by_axis_eV": {"a": 5.4, "c": 1.8}, "root_mean_square_fermi_speed_1e6_m_per_s": 0.77, "states_of_both_spins_at_fermi_level_per_eV_per_atom": 0.31, "electron_phonon_coupling_lambda": 0.37, "transport_electron_phonon_coupling": 0.47, "phonon_energy_below_which_half_of_the_transport_coupling_lies_meV": 12, "phonon_energy_below_which_half_of_the_resistivity_at_77K_lies_meV": 12}, "ground_state": {"method": "r²SCAN+rVV10", "program": "dft", "energy_above_hull_meV_per_atom": 0, "magnetic_order": "none"}, "notes_on_the_results": {"notes": ["The values aren't for the structure given, but for the one to which it relaxes again in PBEsol without dispersion forces or spin–orbit coupling, where its volume is 3.0% smaller.", "In μΩ cm, the resistivity is 1207 times the transport coupling, λ_tr, over the square of the plasma energy in eV, times 0.98 for how fully 300 K excites the phonons, and times 1.00 for the rest: the current favours the states that scatter least, and the bands change within kT of the Fermi level. The rise with temperature and the value at 77 K are by Ziman's formula, which at 77 K lay 10 to 80% above the full Boltzmann equation in our tests.", "The wire is a square one along a, the best of three directions at right angles, whose walls scatter every electron diffusely. Wires in other directions may differ: in our two tests on cubic metals, they gave up to 7% more in NiAl, and about twice as much in ReO₃.", "The mean free path isn't scaled to the converged plasma energy, and its convergence with the mesh for the Fermi surface wasn't checked. With an eighth of the points on the mesh for the Fermi surface, the resistivity comes out within 1%, and the wire's differs by 1%. The full mesh's density of states is within 3% of the converged one. The phonons' own mesh wasn't refined. At q = (0, 0, 0.5), q = (0.5, 0, 0.5) and q = (0.5, 0.5, 0.5) in the reciprocal axes of the cell that is given, where a distortion would double the primitive cell, the phonons are merely interpolated, so an instability there could be missed."]}, "run_times": {"this_property": ["PBEsol single point, 2 runs (8 atoms): 6 s (64 k-points) and 13 s (486 k-points) on 4 vCPUs (AMD EPYC).", "PBEsol relaxation (8 atoms, 196 k-points, 6 steps): 12 s on 4 vCPUs (AMD EPYC).", "PBEsol relaxation (8 atoms, 486 k-points, 5 steps): 9 s on 16 vCPUs (AMD EPYC).", "PBEsol+SOC DFPT electron–phonon coupling with its ground state, Boltzmann resistivity and Eliashberg equations (8 atoms, 216 k-points, 8-point q-mesh, 4,096-point fine k- and q-mesh): 68 min on 60 vCPUs (AMD EPYC).", "Together these used 68 vCPU-hours."]}}